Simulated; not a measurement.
{"material": "I-4 Ni₃P(110) on I4/mmm HfH₂(101)", "family": "joints between two conductors", "design": {"substrate": "HfH2", "film": "Ni3P", "fit": 1}, "method": "One abrupt interface between two stoichiometric slabs in vacuum, at 0 K, with the film strained to the substrate. Indices are on the axes of each space group's standard setting. Each crystal was relaxed beforehand in r²SCAN+rVV10 in VASP. The learned potential PET-MAD ranked its faces and endings, and with D3 chose the arrangement, and but for magnetic metals and some other magnets set the film's thinning and inner displacements and each slab's far face, which DFT holds as they are. r²SCAN+rVV10 in our DFT code (PAW, 480 eV, dipole correction) relaxed up to 6 Å on each side of the interface, and the same atoms of each slab alone, for up to three pairs of endings. The values are those of the pair with the highest work of separation less the cost of its two cuts, which is the potential's less what the bare slabs gain in DFT.", "check_against_measurements": {"summary": "The works were compared with published values for 30 pairs. The 6 pairs of solid elements, whose values rest on estimated surface energies, were 0.27 J/m² off (root mean square), but the 24 of a metal on a carbide, nitride or boride, mostly measured as liquid drops and then raised by 28% (the median by which the solid metals' calculated surface energies exceed their liquids' measured surface tensions), were 1.3 J/m² too high on average, and their differences hardly beat predicting none (1.15 against 1.26 J/m²). The work functions of 41 faces, nearly all of elements, were 0.31 eV off, and 0.11 eV too low on average. Works between other compounds, and the distance, are unchecked. About a fifth of the library was added after this comparison: most of its magnets, ordered alloys and semimetals, every crystal of over 24 atoms, and those with Pr, Nd or a noble gas.", "properties": {"work of separation": {"bar": "missed, with an error in a change of 1.18 J/m², against a bar of 0.45 and 1.44 for predicting no change", "least_change_taken_as_resolved": "1.45 J/m²"}, "contact potential": {"bar": "missed, with an error in a change of 0.41 eV, against a bar of 0.30 and 0.82 for predicting no change", "least_change_taken_as_resolved": "0.45 eV"}}}, "warnings": ["Nothing tests how far the two crystals would react in time, or whether this interface could be grown. Other faces, endings or oxygen contents can give very different values."], "substrate": {"formula": "HfH2", "space_group": "I4/mmm", "lattice_lengths_A": [3.45, 3.45, 4.309], "face": "(101)", "cells_in_the_ending": 1, "outer_planes_before_relaxing": "H, Hf at 0.7 Å, H at 1.3 Å, H at 2.7 Å", "on_the_relaxed_bare_face": "each element's outermost atom lies at a depth of 0.0 Å for H and 0.9 Å for Hf", "bare_work_function_eV": 3.8}, "film": {"formula": "Ni3P", "space_group": "I-4", "lattice_lengths_A": [8.844, 8.844, 4.317], "face": "(110)", "cells_in_the_ending": 1, "outer_planes_before_relaxing": "Ni₂, NiP at 0.4 Å, P at 1.0 Å, Ni at 1.3 Å", "on_the_relaxed_bare_face": "each element's outermost atom lies at a depth of 0.0 Å for Ni and 0.1 Å for P", "note": "The lattice lengths are the unstrained crystal's, and the bare levels the strained film's.", "bare_work_function_eV": 4.87}, "fit": "3 cells of Ni₃P(110) on 8 of HfH₂(101), with [1-11] along [11-1], in 76.2 Å² and 192 atoms; the film is strained by −1.6% and −4.5% in the plane and +3.8% along its normal", "values": {"work_of_separation_J_per_m2": 2.92, "shortest_distance_across_A": 1.69, "contact_potential_eV": 1.07}, "standard_errors": {}, "definitions": {"work_of_separation_J_per_m2": "The energy to part the interface into two relaxed slabs, with the film still strained.", "shortest_distance_across_A": "The shortest distance between an atom of the substrate and one of the film.", "contact_potential_eV": "The film's work function less the substrate's, on the bare faces that join."}, "search": ["the learned potential PET-MAD, with D3's dispersion, relaxed 32 placings, and has a work of separation of 3.16 J/m² for this one", "HfH₂ ends, before relaxing and in one cell of its face, in H, Hf at 0.7 Å, H at 1.3 Å, H at 2.7 Å", "Ni₃P ends, before relaxing and in one cell of its face, in Ni₂, NiP at 0.4 Å, P at 1.0 Å, Ni at 1.3 Å"], "other_endings": [], "bonding": "shortest distance across 1.69 Å (Ni–H, the film's atom first); contacts within 1.17 times their covalent radii and 0.7 Å of both atoms' shortest: Ni–H 5.3 per nm² at 1.69–1.77 Å, Ni–Hf 15.8 per nm² at 2.60–3.25 Å, P–Hf 6.6 per nm² at 2.69–2.98 Å", "structure": {"cell_A": [[-6.51, 0.0, 0.0], [2.451, -11.703, 0.0], [0.0, 0.0, 35.84]], "symbols": "H Hf H H Hf H H Hf H H Hf H H Hf H H Hf H H Hf H H Hf H H Hf H H Hf H H Hf H H Hf H H Hf H H Hf H H Hf H H Hf H H Hf H H Hf H H Hf H H Hf H H Hf H H Hf H H Hf H H Hf H H Hf H H Hf H H Hf H H Hf H H Hf H H Hf H H Hf H H Hf H Ni Ni P Ni P Ni Ni Ni Ni Ni Ni P Ni P Ni Ni Ni Ni P Ni P Ni Ni Ni Ni Ni Ni P Ni P Ni Ni Ni Ni P Ni P Ni Ni Ni Ni Ni Ni P Ni P Ni Ni Ni Ni P Ni P Ni Ni Ni Ni Ni Ni P Ni P Ni Ni Ni Ni P Ni P Ni Ni Ni Ni Ni Ni P Ni P Ni Ni Ni Ni P Ni P Ni Ni Ni Ni Ni Ni P Ni P Ni Ni", "substrate_atoms": 96, "positions_from_the_learned_potential_A": [[-1.24, -7.36, 6.68], [-2.84, -6.37, 7.49], [0.19, -8.27, 8.17], [-3.07, -6.22, 9.5], [-0.02, -8.13, 10.24], [-1.64, -7.11, 10.91], [-0.17, -8.04, 12.28], [-1.81, -7.04, 12.94], [-3.4, -6.03, 13.7], [-1.89, -6.96, 14.95], [-1.93, -8.85, 15.75], [-0.31, -7.83, 16.2], [-2.67, -4.44, 6.68], [-4.27, -3.44, 7.49], [-1.23, -5.34, 8.17], [-4.5, -3.3, 9.5], [-1.45, -5.2, 10.24], [-3.07, -4.19, 10.91], [-1.62, -5.13, 12.26], [-3.23, -4.12, 12.91], [-4.84, -3.08, 13.51], [-3.37, -4.09, 14.91], [-3.48, -5.96, 15.88], [-1.83, -4.96, 15.89], [-4.09, -1.51, 6.68], [-5.69, -0.52, 7.49], [-2.66, -2.41, 8.17], [-5.92, -0.37, 9.5], [-2.87, -2.28, 10.24], [-4.5, -1.26, 10.91], [-3.04, -2.18, 12.26], [-4.64, -1.14, 12.92], [-6.26, -0.16, 13.61], [-4.72, -1.12, 14.95], [-5.01, -3.11, 15.49], [-3.42, -2.1, 16.21], [-4.5, -7.36, 6.68], [0.41, -6.37, 7.49], [-3.06, -8.27, 8.17], [0.18, -6.22, 9.5], [-3.27, -8.13, 10.24], [-4.9, -7.11, 10.91], [-3.43, -8.04, 12.28], [1.47, -7.04, 12.96], [-0.15, -6.03, 13.56], [1.43, -7.0, 14.98], [1.28, -8.92, 15.91], [-3.59, -7.9, 16.25], [0.59, -4.44, 6.68], [-1.01, -3.44, 7.49], [-4.49, -5.34, 8.17], [-1.24, -3.3, 9.5], [-4.7, -5.2, 10.24], [0.19, -4.19, 10.91], [-4.87, -5.13, 12.26], [0.01, -4.09, 12.88], [-1.6, -3.11, 13.6], [-0.15, -4.05, 14.87], [-0.21, -5.98, 15.57], [-5.12, -4.95, 16.09], [-0.84, -1.51, 6.68], [-2.44, -0.52, 7.49], [-5.91, -2.41, 8.17], [-2.67, -0.37, 9.5], [0.38, -2.28, 10.24], [-1.24, -1.26, 10.91], [0.22, -2.16, 12.25], [-1.42, -1.16, 12.94], [-3.01, -0.14, 13.72], [-1.54, -1.11, 14.98], [-1.78, -3.06, 15.63], [-0.08, -2.13, 16.11], [0.19, -10.29, 6.68], [-1.41, -9.29, 7.49], [1.62, -11.19, 8.17], [-1.65, -9.15, 9.5], [1.41, -11.05, 10.24], [-0.22, -10.04, 10.91], [1.26, -10.95, 12.28], [-0.35, -9.94, 12.98], [-1.96, -8.95, 13.68], [-0.39, -9.91, 15.0], [-3.08, -0.13, 15.92], [1.05, -10.86, 16.15], [-3.07, -10.29, 6.68], [1.84, -9.29, 7.49], [-1.63, -11.19, 8.17], [1.61, -9.15, 9.5], [-1.85, -11.05, 10.24], [-3.47, -10.04, 10.91], [-1.99, -10.93, 12.28], [-3.62, -9.93, 12.97], [1.3, -8.94, 13.74], [-3.69, -9.9, 14.98], [-6.34, -0.17, 15.63], [-2.3, -10.77, 16.13], [-2.0, -1.89, 29.16], [-3.97, -0.26, 29.11], [0.51, -11.41, 28.99], [0.06, -0.5, 28.82], [-0.1, -2.61, 28.41], [-4.53, -2.16, 27.93], [-2.09, -2.97, 26.98], [-2.61, -0.64, 26.97], [-2.37, -11.65, 26.56], [-0.17, -1.48, 26.44], [-4.19, -2.26, 25.57], [-1.48, -0.05, 25.23], [-1.74, -2.14, 24.58], [0.42, -2.71, 24.65], [-3.41, -0.43, 24.23], [-6.0, -0.56, 24.22], [1.07, -11.64, 22.87], [-4.69, -2.19, 22.87], [-2.64, -1.68, 22.42], [-0.57, -2.55, 22.49], [-6.01, -0.73, 21.84], [-3.9, -0.22, 21.48], [-1.41, -1.06, 20.64], [-3.29, -2.63, 20.51], [-5.48, -1.93, 20.1], [-3.55, -11.22, 20.03], [-3.44, -0.31, 19.12], [-2.11, -2.0, 18.75], [-1.03, -0.2, 18.12], [-5.38, -0.76, 18.26], [-4.03, -2.33, 17.76], [-0.13, -2.53, 17.75], [1.8, -9.7, 29.16], [-0.17, -8.06, 29.11], [-4.65, -7.51, 28.99], [-2.64, -8.3, 28.82], [-2.8, -10.41, 28.41], [-0.72, -9.96, 27.93], [1.71, -10.77, 26.98], [1.19, -8.44, 26.97], [-1.02, -7.75, 26.56], [-2.87, -9.28, 26.44], [-0.39, -10.06, 25.57], [-4.18, -7.85, 25.23], [2.06, -9.94, 24.58], [-2.29, -10.51, 24.65], [0.4, -8.23, 24.23], [-2.2, -8.36, 24.22], [-4.1, -7.71, 22.88], [-0.88, -9.99, 22.88], [1.16, -9.48, 22.44], [-3.27, -10.35, 22.5], [-2.21, -8.51, 21.9], [-0.11, -7.99, 21.54], [-4.12, -8.85, 20.66], [0.51, -10.44, 20.56], [-1.69, -9.76, 20.22], [-2.24, -7.31, 20.09], [0.33, -8.14, 19.22], [1.66, -9.78, 18.78], [-3.71, -8.01, 18.1], [-1.62, -8.6, 18.41], [-0.29, -10.11, 17.83], [-2.95, -10.35, 17.78], [-3.36, -5.79, 29.16], [-5.33, -4.16, 29.11], [-3.3, -3.61, 28.99], [-1.29, -4.4, 28.82], [-1.45, -6.51, 28.41], [0.63, -6.06, 27.93], [-3.45, -6.87, 26.98], [-3.97, -4.54, 26.97], [0.33, -3.85, 26.56], [-1.52, -5.38, 26.44], [0.96, -6.16, 25.57], [-2.83, -3.95, 25.23], [-3.1, -6.04, 24.58], [-0.94, -6.61, 24.65], [-4.76, -4.33, 24.23], [-0.85, -4.46, 24.22], [-2.73, -3.84, 22.86], [0.46, -6.06, 22.87], [-4.01, -5.56, 22.42], [-1.93, -6.41, 22.5], [-0.85, -4.62, 21.8], [-5.26, -4.1, 21.44], [-2.78, -4.94, 20.62], [-4.69, -6.52, 20.54], [-0.35, -5.82, 20.05], [-0.84, -3.43, 19.97], [-4.87, -4.19, 19.06], [-3.54, -5.89, 18.76], [-2.38, -4.14, 18.11], [-0.27, -4.71, 18.14], [1.03, -6.39, 17.86], [-1.59, -6.51, 17.82]], "relaxed_positions_A": [[-1.24, -7.36, 6.68], [-2.84, -6.37, 7.49], [0.19, -8.27, 8.17], [-3.07, -6.22, 9.5], [-0.02, -8.13, 10.24], [-1.64, -7.11, 10.91], [-0.19, -8.03, 12.28], [-1.84, -7.01, 12.95], [-3.43, -6.01, 13.69], [-1.92, -6.94, 14.97], [-1.98, -8.82, 15.79], [-0.35, -7.83, 16.14], [-2.67, -4.44, 6.68], [-4.27, -3.44, 7.49], [-1.23, -5.34, 8.17], [-4.5, -3.3, 9.5], [-1.45, -5.2, 10.24], [-3.07, -4.19, 10.91], [-1.64, -5.11, 12.26], [-3.27, -4.1, 12.92], [-4.88, -3.07, 13.53], [-3.4, -4.07, 14.93], [-3.49, -5.93, 15.91], [-1.86, -4.92, 15.91], [-4.09, -1.51, 6.68], [-5.69, -0.52, 7.49], [-2.66, -2.41, 8.17], [-5.92, -0.37, 9.5], [-2.87, -2.28, 10.24], [-4.5, -1.26, 10.91], [-3.06, -2.17, 12.26], [-4.67, -1.12, 12.94], [-6.28, -0.13, 13.61], [-4.76, -1.09, 14.98], [-5.04, -3.09, 15.53], [-3.42, -2.05, 16.25], [-4.5, -7.36, 6.68], [0.41, -6.37, 7.49], [-3.06, -8.27, 8.17], [0.18, -6.22, 9.5], [-3.27, -8.13, 10.24], [-4.9, -7.11, 10.91], [-3.44, -8.02, 12.28], [1.45, -7.02, 12.98], [-0.17, -6.01, 13.57], [1.41, -6.99, 15.01], [1.23, -8.91, 15.98], [-3.62, -7.88, 16.3], [0.59, -4.44, 6.68], [-1.01, -3.44, 7.49], [-4.49, -5.34, 8.17], [-1.24, -3.3, 9.5], [-4.7, -5.2, 10.24], [0.19, -4.19, 10.91], [-4.89, -5.12, 12.26], [-0.03, -4.07, 12.88], [-1.63, -3.08, 13.58], [-0.17, -4.02, 14.89], [-0.25, -5.94, 15.61], [-5.13, -4.93, 16.12], [-0.84, -1.51, 6.68], [-2.44, -0.52, 7.49], [-5.91, -2.41, 8.17], [-2.67, -0.37, 9.5], [0.38, -2.28, 10.24], [-1.24, -1.26, 10.91], [0.2, -2.14, 12.25], [-1.45, -1.13, 12.95], [-3.04, -0.13, 13.72], [-1.6, -1.09, 15.01], [-1.82, -3.02, 15.62], [-0.12, -2.11, 16.12], [0.19, -10.29, 6.68], [-1.41, -9.29, 7.49], [1.62, -11.19, 8.17], [-1.65, -9.15, 9.5], [1.41, -11.05, 10.24], [-0.22, -10.04, 10.91], [1.24, -10.93, 12.27], [-0.38, -9.92, 13.0], [-1.99, -8.92, 13.68], [-0.44, -9.88, 15.02], [-3.15, -0.08, 15.92], [1.01, -10.85, 16.18], [-3.07, -10.29, 6.68], [1.84, -9.29, 7.49], [-1.63, -11.19, 8.17], [1.61, -9.15, 9.5], [-1.85, -11.05, 10.24], [-3.47, -10.04, 10.91], [-2.01, -10.92, 12.28], [-3.66, -9.9, 12.98], [1.27, -8.92, 13.75], [-3.72, -9.86, 15.0], [-6.41, -0.15, 15.65], [-2.36, -10.75, 16.21], [-2.02, -1.9, 29.23], [-3.99, -0.27, 29.18], [0.49, -11.42, 29.06], [0.05, -0.5, 28.89], [-0.11, -2.62, 28.48], [-4.54, -2.16, 28.0], [-2.11, -2.97, 27.05], [-2.63, -0.64, 27.05], [-2.39, -11.65, 26.64], [-0.18, -1.48, 26.52], [-4.21, -2.26, 25.64], [-1.49, -0.05, 25.3], [-1.76, -2.15, 24.65], [0.4, -2.71, 24.72], [-3.42, -0.43, 24.3], [-6.02, -0.56, 24.29], [1.05, -11.63, 22.91], [-4.71, -2.19, 22.92], [-2.66, -1.68, 22.49], [-0.59, -2.55, 22.54], [-6.02, -0.72, 21.89], [-3.92, -0.22, 21.53], [-1.43, -1.07, 20.68], [-3.31, -2.63, 20.57], [-5.5, -1.93, 20.14], [-3.58, -11.23, 20.04], [-3.47, -0.33, 19.15], [-2.14, -2.01, 18.78], [-1.09, -0.2, 18.13], [-5.43, -0.77, 18.28], [-4.07, -2.33, 17.78], [-0.18, -2.53, 17.76], [1.79, -9.7, 29.23], [-0.18, -8.07, 29.18], [-4.66, -7.52, 29.06], [-2.65, -8.31, 28.89], [-2.82, -10.42, 28.48], [-0.74, -9.96, 28.0], [1.7, -10.77, 27.05], [1.18, -8.44, 27.05], [-1.03, -7.75, 26.64], [-2.88, -9.28, 26.52], [-0.4, -10.07, 25.64], [-4.19, -7.86, 25.3], [2.05, -9.95, 24.65], [-2.3, -10.51, 24.72], [0.38, -8.23, 24.3], [-2.21, -8.37, 24.29], [-4.12, -7.71, 22.93], [-0.91, -9.99, 22.92], [1.14, -9.47, 22.49], [-3.3, -10.35, 22.54], [-2.23, -8.5, 21.95], [-0.13, -7.98, 21.57], [-4.16, -8.84, 20.7], [0.5, -10.45, 20.59], [-1.72, -9.76, 20.27], [-2.26, -7.32, 20.11], [0.31, -8.14, 19.25], [1.65, -9.77, 18.8], [-3.71, -8.01, 18.07], [-1.65, -8.61, 18.45], [-0.32, -10.11, 17.88], [-2.97, -10.37, 17.78], [-3.37, -5.8, 29.23], [-5.34, -4.17, 29.18], [-3.31, -3.62, 29.06], [-1.3, -4.4, 28.89], [-1.46, -6.52, 28.48], [0.62, -6.06, 28.0], [-3.46, -6.87, 27.05], [-3.98, -4.54, 27.05], [0.32, -3.85, 26.64], [-1.53, -5.38, 26.52], [0.95, -6.17, 25.64], [-2.84, -3.95, 25.3], [-3.11, -6.05, 24.65], [-0.95, -6.61, 24.72], [-4.77, -4.33, 24.3], [-0.86, -4.47, 24.29], [-2.74, -3.83, 22.91], [0.44, -6.06, 22.92], [-4.02, -5.55, 22.48], [-1.95, -6.4, 22.55], [-0.86, -4.61, 21.86], [-5.27, -4.09, 21.49], [-2.8, -4.95, 20.65], [-4.69, -6.51, 20.57], [-0.38, -5.82, 20.1], [-0.85, -3.43, 20.0], [-4.88, -4.19, 19.11], [-3.54, -5.89, 18.77], [-2.41, -4.13, 18.12], [-0.28, -4.69, 18.18], [1.02, -6.37, 17.91], [-1.57, -6.52, 17.87]], "largest_force_eV_per_A": 0.046}, "run_times": ["structure search with the learned potential PET-MAD and D3 (192 atoms): 343 s on 16 vCPUs (AMD EPYC).", "r²SCAN+rVV10 relaxation of a slab in our DFT code, 3 runs (96 to 192 atoms): 118 to 831 s each on 16 vCPUs (AMD EPYC, Intel Xeon).", "r²SCAN+rVV10 single point of a slab in our DFT code, 3 runs (96 to 192 atoms): 107 to 818 s each on 16 vCPUs (AMD EPYC, Intel Xeon)."]}